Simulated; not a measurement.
{"formula": "CaYO2(O2)", "space_group": "Cm", "property": "Bader charges", "method": {"name": "r²SCAN, with Bader's analysis of the density", "program": "our DFT code", "known_error": "In our tests on over 100 crystals, our DFT code's and VASP's mean charges of an element differed by 0.01 e in the median, and by about 0.3 e at most, in perchlorates, where our DFT code's match a calculation with all the electrons."}, "notes": ["Sites are numbered by element in the order of the structure's list, and are given only where an element's atoms differ by 0.05 e or more.", "A Bader charge is not an oxidation state: in a salt it's usually smaller, and in an alloy it also counts how the atoms share the space.", "Our own script averages the atoms' charges, and gives any maximum of the density on a bond between two like atoms of a non-metal or metalloid to those atoms.", "The remaining notes are on the crystal's structure and ground state.", "Where the moments lie on non-metals, the gap in r²SCAN can be far narrower than a hybrid functional's.", "r²SCAN can choose the wrong magnetic order, or give one to a crystal that really has none."], "structure": {"cell": {"a": 6.779, "b": 3.711, "c": 6.678, "beta": 96.44}, "sites": [["Ca", "2a", 0, 0, 0], ["Y", "2a", 0.3694, 0, 0.4048], ["O", "2a", 0.0413, 0, 0.3717], ["O", "2a", 0.3343, 0, 0.0804], ["O", "2a", 0.598, 0, 0.7319], ["O", "2a", 0.7768, 0, 0.6678]], "relaxed_in": "r²SCAN", "starting_structure": "a calculated one from the Alexandria database"}, "values": {"mean_charges_e": {"Ca": 1.58, "Y": 2.19, "O": -0.94}, "charges_of_unlike_sites_e": {"O1": -1.44, "O2": -1.45, "O3": -0.42, "O4": -0.46}, "mean_basin_volumes_Å3": {"Ca": 12.1, "Y": 13.1, "O": 14.6}}, "ground_state": {"method": "r²SCAN", "program": "our DFT code", "energy_above_hull_meV_per_atom": 104, "magnetic_order": "antiferromagnetic"}, "run_times": {"this_property": ["Our DFT code, r²SCAN single point with Bader charges (12 atoms, 250 k-points, spin-polarised): 15 s on 16 vCPUs (AMD EPYC)."]}}